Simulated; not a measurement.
{"material": "amorphous SiO₂/largely crystalline HfO₂ with an oxide layer of 75% Ti and 25% Hg", "family": "dipole layers between amorphous silica and largely crystalline hafnia", "design": {"dopant": "Ti", "codopant": "Hg", "share": 25}, "added_cations_1e14_per_cm2": {"Hg": 1.81, "Ti": 5.44}, "method": "Learned potentials made this structure. NEP89 quenched the two films, and PET-MAD relaxed them, and then, with every mass set to 25 u, melted the middle of the stack at 5000 K, held it at 3200 K for 4.5 ps, cooled it to 1400 K in 9 ps and then to 100 K, and relaxed it. r²SCAN at 500 eV (PAW, Γ point, dipole correction) then relaxed it for up to 12 steps, towards 0.12 eV/Å. Atoms tagged 0 stayed where the potentials put them, and those tagged 2 moved as one body. The undoped stacks' and crystalline oxides' values were calculated beforehand in the DFT code, with the same PAW files. A threshold shift is the vacuum step of a blank, which is the same stack with a layer of HfO₂, less this stack's.", "check_against_measurements": "This method missed its check: for six elements, differences between mean shifts were 0.32 V off, where 0.25 was allowed and predicting no change gives 0.44. That supports a large change's direction, and not its size. The other quantities are unchecked. No measured shift was compared for Hg. Measured with Ti alone, in other stacks: about +0.25 V for 1 nm of its oxide (Maeng et al., Applied Physics Letters 96, 082905, 2010).", "limits": "There is no silicon channel, gate metal or fixed charge, and the layer was put at the interface by hand. The potentials have no explicit long-range electrostatics. PET-MAD's energies favour large dipoles more than r²SCAN's do, so it probably exaggerates differences between layers. The slab's free faces can set its gap. The melt's height is fixed by an assumed volume for each oxide, which the added thickness mostly repeats.", "note": "This is one small glass. Its step scatters from glass to glass by 0.6 to 1.2 V, depending on the layer, so only the mean of many is a prediction. A state's shares are as the DFT code divides it among the atoms, and another division would give other shares.", "zero_of_the_shifts": "The blank only adds HfO₂ to HfO₂, which should shift nothing, yet its vacuum step lies 0.26 ± 0.05 V from that of the stack with no layer, for an unknown cause. So the zero of these shifts is unsure by about that much, and those from the blank were mostly more negative than the measured ones.", "threshold_shift_of_all_cells_V": {"mean": -0.39, "standard_error": 0.068, "cells": 112, "mean_from_the_stack_with_no_layer": -0.12}, "r2SCAN": {"vacuum_step_hafnia_less_silica_eV": -0.513, "slab_gap_eV": 2.385, "highest_filled_state_shares": {"O": 0.95, "Si": 0.0, "Hf": 0.05, "Ti": 0.0, "Hg": 0.0}, "lowest_empty_state_shares": {"O": 0.38, "Si": 0.02, "Hf": 0.01, "Ti": 0.24, "Hg": 0.34}, "threshold_shift_V": -1.414, "largest_force_left_eV_per_angstrom": 0.117, "dopants": {"Hg": {"effective_coordination_number": 2.26, "oxygen_bond_angstrom": 2.05, "share_of_its_oxygens_on_Si": 0.4, "share_of_its_oxygens_on_Hf": 0.4}, "Ti": {"effective_coordination_number": 4.35, "oxygen_bond_angstrom": 1.876, "share_of_its_oxygens_on_Si": 0.29, "share_of_its_oxygens_on_Hf": 0.71}}, "Si_O_Si_bridges": 42, "oxygens_on_one_Si": 12, "O_O_bonds": 0}, "structure_from_the_learned_potentials": {"cell_angstrom": [10.5, 10.5, 29.0], "elements": "O O O O Si O O Si Si Si O O Si O O O O Si Si O O O O O Si Si O Si O O O O O Si Si Si O Si Si Si Si O O O O O O Si O O O O O O O O O O Si Si Si O O Si O O Si O O O Si O O O O O Hf O O Hf O O O O Hf O O O O O O O Hf O Hf O Hf O O Hf O O Hf Hf Hf Hf O Hf Hf O O Hf O O Hf O O O O O O Hf Hf O Hf O O O O O Hf Hf Hf O O Hf O Hf O O Hf O O O Ti O Hg Ti Ti O O O O O Ti O O Ti O Hg Ti O O O O O", "tags": "1011010000011000100100010110010101111111100011011001010111101110100100012111122221221221111122111222111211122112121221212111211212122222122112221111111111111111111111", "positions_angstrom": [[5.098, 7.622, 10.158], [8.428, 9.501, 7.414], [1.224, 2.411, 9.626], [1.414, 6.03, 12.838], [6.46, 1.243, 5.937], [7.208, 6.709, 11.632], [7.334, 5.438, 5.654], [0.918, 10.482, 6.452], [5.293, 10.36, 8.182], [8.407, 6.592, 6.113], [3.147, 2.494, 6.02], [0.359, 5.453, 10.466], [6.524, 7.894, 10.815], [2.041, 4.934, 5.991], [6.105, 4.55, 7.904], [6.341, 0.931, 7.53], [5.093, 10.388, 9.776], [0.314, 2.493, 8.264], [7.405, 8.448, 8.109], [1.723, 9.786, 10.208], [0.814, 1.424, 7.174], [8.409, 8.034, 5.282], [5.873, 8.886, 7.721], [4.559, 5.154, 10.14], [0.693, 5.272, 6.858], [4.997, 10.359, 11.375], [5.468, 1.303, 11.93], [3.574, 0.929, 6.066], [9.287, 2.164, 8.658], [5.383, 2.796, 9.736], [3.861, 0.274, 7.541], [3.627, 9.821, 11.988], [2.281, 0.068, 5.554], [0.483, 9.398, 9.24], [0.992, 0.69, 16.513], [0.477, 5.04, 12.035], [1.56, 9.889, 15.629], [1.051, 6.616, 9.611], [9.036, 1.267, 9.983], [2.385, 8.638, 16.343], [1.996, 10.0, 11.804], [7.872, 6.982, 7.605], [10.147, 10.115, 5.503], [5.003, 0.852, 5.268], [6.208, 9.225, 11.85], [0.074, 7.901, 9.661], [0.218, 3.897, 7.523], [6.329, 2.34, 10.976], [1.75, 1.095, 11.992], [9.927, 5.966, 6.087], [1.153, 6.205, 8.086], [4.629, 6.531, 15.382], [7.592, 0.254, 5.277], [9.922, 0.398, 16.754], [3.555, 4.084, 8.031], [7.483, 1.324, 10.394], [4.002, 6.672, 12.293], [9.396, 4.879, 12.474], [0.902, 2.232, 11.237], [6.264, 4.364, 6.272], [3.981, 6.557, 10.715], [9.707, 10.327, 9.658], [2.554, 6.946, 10.093], [4.898, 4.13, 8.945], [9.813, 1.856, 11.283], [6.743, 2.852, 5.823], [3.355, 4.049, 6.406], [1.158, 3.572, 12.063], [0.94, 9.397, 7.656], [4.732, 4.597, 5.717], [8.635, 9.6, 5.805], [7.532, 8.486, 9.72], [4.599, 9.583, 21.917], [5.721, 0.302, 19.639], [6.916, 3.597, 11.809], [3.506, 4.402, 20.039], [7.358, 6.038, 19.413], [7.368, 0.836, 23.677], [2.07, 9.581, 21.711], [0.828, 2.583, 23.299], [7.367, 7.839, 23.688], [7.372, 0.61, 15.627], [7.367, 4.332, 23.683], [4.924, 4.337, 23.725], [3.111, 6.01, 13.967], [4.924, 7.831, 23.728], [4.603, 2.585, 21.912], [8.302, 9.443, 18.047], [3.928, 8.897, 16.664], [3.832, 6.233, 18.089], [0.527, 6.494, 19.019], [6.142, 7.765, 18.989], [6.073, 2.584, 23.306], [9.846, 9.582, 21.92], [8.996, 5.934, 15.883], [0.236, 9.592, 19.526], [4.764, 4.402, 18.079], [4.926, 0.835, 23.728], [7.319, 6.092, 21.728], [6.071, 9.583, 23.309], [8.829, 4.571, 19.943], [8.749, 6.25, 17.92], [5.371, 7.556, 17.066], [0.822, 6.084, 23.302], [2.428, 6.108, 19.578], [6.288, 2.189, 19.812], [6.147, 4.421, 19.597], [3.484, 7.833, 22.197], [6.067, 6.084, 23.309], [1.131, 4.338, 19.854], [4.746, 4.614, 13.797], [8.732, 7.835, 22.21], [9.83, 6.87, 14.21], [7.317, 9.585, 21.724], [2.157, 9.688, 19.484], [4.602, 6.085, 21.909], [10.18, 4.337, 23.73], [7.398, 2.369, 18.198], [2.121, 7.836, 23.675], [1.141, 9.067, 12.811], [9.848, 6.087, 21.916], [9.996, 8.132, 18.384], [7.132, 9.468, 19.672], [6.282, 5.683, 17.235], [3.488, 4.334, 22.194], [2.986, 0.884, 20.152], [4.536, 2.504, 18.827], [2.074, 2.586, 21.711], [3.105, 7.944, 20.099], [2.121, 4.33, 23.668], [2.405, 2.665, 19.286], [3.489, 0.834, 22.194], [8.735, 4.335, 22.209], [10.181, 0.835, 23.728], [9.85, 2.587, 21.916], [0.826, 9.581, 23.301], [7.336, 5.661, 14.257], [8.738, 0.834, 22.206], [2.121, 0.831, 23.665], [6.996, 8.322, 16.049], [7.25, 2.476, 16.307], [2.071, 6.09, 21.715], [10.178, 7.832, 23.732], [7.323, 2.589, 21.722], [10.248, 4.728, 18.754], [9.829, 8.084, 16.327], [7.816, 9.536, 13.113], [1.45, 3.715, 16.246], [5.736, 5.06, 15.121], [8.246, 0.763, 20.155], [0.141, 5.07, 16.654], [8.374, 3.966, 15.805], [2.772, 3.765, 17.538], [2.04, 7.533, 15.158], [7.652, 5.15, 12.514], [2.272, 4.485, 14.922], [8.553, 7.776, 20.074], [0.304, 8.308, 14.38], [1.869, 0.764, 17.921], [9.695, 1.471, 18.919], [8.329, 9.635, 16.177], [5.498, 3.459, 16.203], [9.323, 9.624, 14.369], [1.217, 2.012, 15.618], [1.66, 8.413, 17.779], [0.377, 2.959, 18.091]]}, "structure_after_r2SCAN": {"cell_angstrom": [10.5, 10.5, 29.0], "elements": "O O O O Si O O Si Si Si O O Si O O O O Si Si O O O O O Si Si O Si O O O O O Si Si Si O Si Si Si Si O O O O O O Si O O O O O O O O O O Si Si Si O O Si O O Si O O O Si O O O O O Hf O O Hf O O O O Hf O O O O O O O Hf O Hf O Hf O O Hf O O Hf Hf Hf Hf O Hf Hf O O Hf O O Hf O O O O O O Hf Hf O Hf O O O O O Hf Hf Hf O O Hf O Hf O O Hf O O O Ti O Hg Ti Ti O O O O O Ti O O Ti O Hg Ti O O O O O", "tags": "1011010000011000100100010110010101111111100011011001010111101110100100012111122221221221111122111222111211122112121221212111211212122222122112221111111111111111111111", "positions_angstrom": [[5.138, 7.627, 10.101], [8.428, 9.501, 7.414], [1.229, 2.41, 9.618], [1.489, 6.027, 12.812], [6.46, 1.243, 5.937], [7.248, 6.716, 11.594], [7.334, 5.438, 5.654], [0.918, 10.482, 6.452], [5.293, 10.36, 8.182], [8.407, 6.592, 6.113], [3.147, 2.494, 6.02], [0.405, 5.442, 10.461], [6.546, 7.902, 10.796], [2.041, 4.934, 5.991], [6.105, 4.55, 7.904], [6.341, 0.931, 7.53], [5.11, 10.396, 9.775], [0.314, 2.493, 8.264], [7.405, 8.448, 8.109], [1.766, 9.784, 10.181], [0.814, 1.424, 7.174], [8.409, 8.034, 5.282], [5.873, 8.886, 7.721], [4.564, 5.16, 10.133], [0.693, 5.272, 6.858], [5.028, 10.367, 11.376], [5.506, 1.308, 11.93], [3.574, 0.929, 6.066], [9.287, 2.164, 8.658], [5.39, 2.797, 9.732], [3.861, 0.274, 7.541], [3.661, 9.827, 11.98], [2.281, 0.068, 5.554], [0.506, 9.399, 9.246], [1.162, 0.723, 16.441], [0.538, 5.035, 12.028], [1.744, 9.942, 15.548], [1.077, 6.617, 9.612], [9.052, 1.264, 9.984], [2.549, 8.686, 16.258], [2.034, 9.996, 11.78], [7.872, 6.982, 7.605], [10.147, 10.115, 5.503], [5.003, 0.852, 5.268], [6.227, 9.22, 11.843], [0.099, 7.902, 9.674], [0.218, 3.897, 7.523], [6.356, 2.339, 10.959], [1.764, 1.084, 11.972], [9.927, 5.966, 6.087], [1.153, 6.205, 8.086], [4.742, 6.54, 15.33], [7.592, 0.254, 5.277], [10.096, 0.403, 16.681], [3.555, 4.084, 8.031], [7.495, 1.308, 10.378], [4.071, 6.744, 12.256], [9.458, 4.878, 12.466], [0.916, 2.226, 11.232], [6.264, 4.364, 6.272], [4.018, 6.582, 10.683], [9.735, 10.329, 9.662], [2.582, 6.959, 10.073], [4.898, 4.13, 8.945], [9.825, 1.862, 11.281], [6.743, 2.852, 5.823], [3.355, 4.049, 6.406], [1.201, 3.561, 12.054], [0.94, 9.397, 7.656], [4.732, 4.597, 5.717], [8.635, 9.6, 5.805], [7.558, 8.515, 9.713], [4.782, 9.644, 21.853], [5.9, 0.371, 19.599], [6.972, 3.594, 11.768], [3.681, 4.466, 19.974], [7.533, 6.104, 19.372], [7.551, 0.898, 23.612], [2.254, 9.643, 21.647], [1.011, 2.645, 23.235], [7.551, 7.9, 23.624], [7.509, 0.624, 15.554], [7.551, 4.393, 23.619], [5.108, 4.399, 23.661], [3.203, 6.058, 13.928], [5.108, 7.893, 23.664], [4.787, 2.647, 21.848], [8.457, 9.481, 17.977], [4.107, 8.915, 16.545], [4.022, 6.296, 18.039], [0.71, 6.541, 18.912], [6.331, 7.826, 18.903], [6.256, 2.645, 23.241], [10.03, 9.644, 21.856], [9.07, 5.941, 15.841], [0.408, 9.632, 19.463], [4.925, 4.462, 18.019], [5.109, 0.897, 23.664], [7.502, 6.153, 21.664], [6.255, 9.644, 23.245], [9.002, 4.638, 19.884], [8.898, 6.313, 17.863], [5.553, 7.588, 16.988], [1.006, 6.145, 23.237], [2.6, 6.169, 19.515], [6.452, 2.26, 19.759], [6.321, 4.485, 19.529], [3.668, 7.895, 22.132], [6.251, 6.146, 23.245], [1.3, 4.4, 19.809], [4.844, 4.65, 13.694], [8.915, 7.897, 22.146], [9.894, 6.874, 14.167], [7.501, 9.646, 21.66], [2.324, 9.742, 19.421], [4.785, 6.147, 21.845], [10.364, 4.399, 23.666], [7.539, 2.409, 18.116], [2.304, 7.898, 23.611], [1.195, 9.041, 12.766], [10.031, 6.148, 21.852], [10.168, 8.187, 18.317], [7.304, 9.533, 19.614], [6.45, 5.717, 17.138], [3.671, 4.396, 22.129], [3.155, 0.939, 20.086], [4.7, 2.562, 18.768], [2.258, 2.648, 21.647], [3.277, 8.003, 20.03], [2.305, 4.392, 23.604], [2.589, 2.715, 19.232], [3.673, 0.895, 22.13], [8.919, 4.397, 22.144], [10.364, 0.896, 23.664], [10.034, 2.649, 21.852], [1.01, 9.643, 23.236], [7.426, 5.689, 14.187], [8.922, 0.896, 22.141], [2.304, 0.893, 23.6], [7.188, 8.322, 15.962], [7.336, 2.492, 16.231], [2.255, 6.152, 21.651], [10.362, 7.893, 23.668], [7.507, 2.651, 21.658], [10.426, 4.779, 18.7], [9.995, 8.128, 16.257], [7.815, 9.517, 13.139], [1.589, 3.754, 16.202], [5.823, 5.068, 15.036], [8.437, 0.812, 20.08], [0.224, 5.074, 16.569], [8.444, 3.973, 15.71], [2.926, 3.844, 17.482], [2.16, 7.565, 15.102], [7.713, 5.157, 12.468], [2.407, 4.518, 14.87], [8.737, 7.837, 20.01], [0.373, 8.303, 14.353], [2.043, 0.806, 17.843], [9.867, 1.562, 18.86], [8.504, 9.676, 16.117], [5.598, 3.491, 16.143], [9.414, 9.634, 14.279], [1.352, 2.062, 15.564], [1.837, 8.472, 17.702], [0.564, 3.012, 18.038]]}, "run_times": ["melt and quench of 2 cells with the learned potential PET-MAD, 64 runs (166 atoms): 3,304 to 5,383 s each on 4 vCPUs (AMD EPYC, Intel Xeon).", "r²SCAN relaxation, 123 runs (166 atoms): 114 to 1,283 s each on 16 vCPUs (AMD EPYC, Intel Xeon).", "HSE06 single point, 4 runs (166 atoms): 434 to 530 s each on 16 vCPUs (AMD EPYC)."]}